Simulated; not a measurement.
{"formula": "AsS2", "space_group": "C2", "property": "electric field gradients and quadrupole couplings", "method": {"name": "r²SCAN+rVV10", "program": "dft", "known_error": "In our tests on 74 crystals, 83 quadrupole couplings of various elements lay typically 10% from the measured ones, and within 25% four times in five, though small ones can be far off."}, "notes": ["The gradients are for atoms at rest. Vzz is the tensor's principal value of largest size. A coupling is the size of eQVzz/h, for the isotope's tabulated quadrupole moment Q (Stone, IAEA, INDC(NDS)-0833, 2021). A site's number counts its element's sites in the structure's order.", "The remaining notes are on the crystal's structure and ground state.", "The gap in r²SCAN+rVV10 is typically 20 to 30% too narrow, by our tests."], "caution": "Some of these results are doubtful; see the notes after them.", "structure": {"cell": {"a": 14.36, "b": 4.114, "c": 11.344, "beta": 122.79}, "sites": [["As", "4c", 0.1321, 0, 0.4415], ["As", "4c", 0.1837, 0.9013, 0.0598], ["S", "4c", 0.031, 0.2404, 0.9368], ["S", "4c", 0.0848, 0.3411, 0.5635], ["S", "4c", 0.1711, 0.7656, 0.8589], ["S", "4c", 0.207, 0.3655, 0.3583]], "relaxed_in": "r²SCAN+rVV10", "starting_structure": "a calculated one from the Open Quantum Materials Database"}, "values": {"sites": {"As1": {"Vzz_1e21_V_per_m2": -17.4, "asymmetry": 0.21, "Vzz_axis": "at 47° to its shortest bond (to S)", "isotope": "75As", "quadrupole_coupling_size_MHz": 131, "highest_NQR_line_MHz": 65.9}, "As2": {"Vzz_1e21_V_per_m2": -17.5, "asymmetry": 0.13, "Vzz_axis": "at 46° to its shortest bond (to S)", "isotope": "75As", "quadrupole_coupling_size_MHz": 132, "highest_NQR_line_MHz": 66.1}, "S1": {"Vzz_1e21_V_per_m2": -21.9, "asymmetry": 0.84, "isotope": "33S", "quadrupole_coupling_size_MHz": 36.8, "highest_NQR_line_MHz": 20.4}, "S2": {"Vzz_1e21_V_per_m2": -22.0, "asymmetry": 0.83, "isotope": "33S", "quadrupole_coupling_size_MHz": 36.9, "highest_NQR_line_MHz": 20.5}, "S3": {"Vzz_1e21_V_per_m2": -17.5, "asymmetry": 0.65, "isotope": "33S", "quadrupole_coupling_size_MHz": 29.4, "highest_NQR_line_MHz": 15.7}, "S4": {"Vzz_1e21_V_per_m2": -17.2, "asymmetry": 0.66, "isotope": "33S", "quadrupole_coupling_size_MHz": 28.9, "highest_NQR_line_MHz": 15.5}}}, "ground_state": {"method": "r²SCAN+rVV10", "program": "dft", "energy_above_hull_meV_per_atom": 16, "magnetic_order": "none"}, "notes_on_the_results": {"notes": ["By Löwdin's projections, As1's p orbital along the axis of Vzz holds 1.10 electrons, and the two across it 0.81 each on average; As2's p orbital along the axis of Vzz holds 1.10 electrons, and the two across it 0.81 each on average. These counts move charge from anions to cations, so they compare only between sites with like neighbours, and to about 0.03 electron. In our tests such counts followed large changes of a gradient, but not always those of about 10%.", "Where the asymmetry is near 1, Vzz's sign and axis say little."]}, "run_times": {"this_property": ["r²SCAN+rVV10 single point with electric field gradients (12 atoms, 144 k-points): 11 s on 16 vCPUs (AMD EPYC).", "r²SCAN+rVV10 single point (12 atoms, 144 k-points): 13 s on 16 vCPUs (AMD EPYC).", "Together these used 6.4 vCPU-minutes."]}}